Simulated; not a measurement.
{"formula": "CH6O8P2Pu", "space_group": "P2_1/c", "property": "Bader charges", "method": {"name": "r²SCAN+rVV10, with Bader's analysis of the density", "program": "our DFT code", "known_error": "In our tests on over 100 crystals, our DFT code's and VASP's mean charges of an element differed by 0.01 e in the median, and by about 0.3 e at most, in perchlorates, where our DFT code's match a calculation with all the electrons."}, "notes": ["Sites are numbered by element in the order of the structure's list, and are given only where an element's atoms differ by 0.05 e or more.", "A Bader charge is not an oxidation state: in a salt it's usually smaller, and in an alloy it also counts how the atoms share the space.", "Our own script averages the atoms' charges, and gives any maximum of the density on a bond between two like atoms of a non-metal or metalloid to those atoms.", "The values leave out spin–orbit coupling.", "The remaining notes are on the crystal's structure and ground state.", "A partly filled 5f shell has several states in r²SCAN, and a calculation can end in one that is up to 0.1 eV per atom above the lowest, with another gap and another ranking of the magnetic orders.", "r²SCAN puts the filled 5f levels of plutonium too high and the empty ones too low, so the real gap may be much wider than r²SCAN's, as it was by 1.5 to 2 eV in our tests of three dioxides.", "r²SCAN+rVV10 can choose the wrong magnetic order, or give one to a crystal that really has none."], "caution": "The crystal's structure or ground state is in some doubt; see the notes after the results.", "structure": {"cell": {"a": 5.131, "b": 8.198, "c": 17.078, "beta": 104.67}, "sites": [["Pu", "4e", 0.2275, 0.169, 0.3709], ["H", "4e", 0.0775, -0.019, 0.8434], ["H", "4e", 0.2003, -0.0175, 0.9382], ["H", "4e", 0.2205, 0.7253, 0.5198], ["H", "4e", 0.3038, 0.5721, 0.5694], ["H", "4e", 0.3404, 0.1433, 0.1576], ["H", "4e", 0.396, 0.7234, 0.3817], ["C", "4e", 0.4445, 0.2543, 0.1477], ["P", "4e", 0.224, 0.1123, 0.578], ["P", "4e", 0.3924, 0.6616, 0.7551], ["O", "4e", 0.0235, 0.5718, 0.8915], ["O", "4e", 0.0777, 0.0392, 0.8929], ["O", "4e", 0.1626, 0.7202, 0.2177], ["O", "4e", 0.1441, 0.296, 0.9973], ["O", "4e", 0.2814, 0.4933, 0.7682], ["O", "4e", 0.3609, 0.6411, 0.5306], ["O", "4e", 0.3875, 0.5415, 0.0718], ["O", "4e", 0.4085, 0.1485, 0.7976]], "relaxed_in": "r²SCAN+rVV10", "starting_structure": "a measured one from the Crystallography Open Database"}, "values": {"mean_charges_e": {"Pu": 2.68, "H": 0.45, "C": -1.37, "P": 3.69, "O": -1.42}, "charges_of_unlike_sites_e": {"H1": 0.62, "H2": 0.63, "H3": 0.63, "H4": 0.6, "H5": 0.11, "H6": 0.08, "O1": -1.49, "O2": -1.22, "O3": -1.47, "O4": -1.5, "O5": -1.49, "O6": -1.21, "O7": -1.48, "O8": -1.5}, "mean_basin_volumes_Å3": {"Pu": 15.4, "H": 3.1, "C": 12.5, "P": 3.3, "O": 15.1}}, "ground_state": {"method": "r²SCAN+rVV10", "program": "our DFT code", "energy_above_hull_meV_per_atom": 68, "magnetic_order": "ferromagnetic", "kind_of_order_is_decided_in_this_method": false}, "notes_on_the_results": {"notes": ["The remaining notes are on the crystal's structure and ground state.", "The ground state's moments on plutonium are the spins alone, without the orbital moments that spin–orbit coupling brings. The real moments on plutonium, and their order, may be quite different, or they may vanish.", "The magnetic order is undecided, since the lowest states are too close to rank with confidence."]}, "run_times": {"this_property": ["Our DFT code, r²SCAN+rVV10 single point with Bader charges (72 atoms, 64 k-points, spin-polarised): 5.3 min on 16 vCPUs (AMD EPYC)."]}}